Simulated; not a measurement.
{"formula": "CdS", "space_group": "P6_3mc", "property": "vacancy", "of": {"defect": "Cd vacancy", "site": ["Cd", "2b", "1/3", "2/3", 0.2502], "charge": 0}, "method": {"name": "r²SCAN+rVV10 supercell, relaxed in a fixed cell", "program": "dft", "known_error": "In 25 pure metals the vacancy's energy was 0.3 eV from the measured one on average and up to 1.1 eV off, and five vacancies other than O's in compounds with a gap were 0.2 to 1.1 eV too low; no alloy or metallic compound was checked, and of magnetic compounds only two oxides, whose O vacancies were 0.3 and 0.9 eV too high."}, "notes": ["It is in a supercell of 72 atoms that repeats every 12.4 Å.", "In the compound the chemical potential of Cd is at most its element's, and wherever it is lower, the vacancy costs less by as much.", "Only the neutral defect was calculated, though in a crystal with a gap a charged one may cost less.", "An element's sites are numbered in the order in which the structure lists them.", "The remaining notes are on the crystal's structure and ground state.", "A crystal with this formula and space group has been made, but this one began from another, predicted structure, and needn't have the same arrangement of atoms.", "The gap in r²SCAN+rVV10 is typically 20 to 30% too narrow, by our tests."], "structure": {"cell": {"a": 4.141, "c": 13.489}, "sites": [["Cd", "2a", 0, 0, 0], ["Cd", "2b", "1/3", "2/3", 0.2502], ["S", "2a", 0, 0, 0.188], ["S", "2b", "1/3", "2/3", 0.4382]], "relaxed_in": "r²SCAN+rVV10", "starting_structure": "a calculated one from the Alexandria database"}, "values": {"formation_energy_with_its_atom_put_in_its_element_eV": 4.37, "element_as": "hcp Cd (space group P6_3/mmc)", "change_of_net_moment_muB": 0.0}, "ground_state": {"method": "r²SCAN+rVV10", "program": "dft", "energy_above_hull_meV_per_atom": 0, "magnetic_order": "none"}, "notes_on_the_results": {"notes": ["Of the sites that DFT relaxed, the cheapest is Cd2. With no atom moved, it would take 4.84 eV in a run without spin, and perhaps far less with spin.", "Relaxing moves the nearest atoms: 4 S by 0.05 to 1.01 Å inwards. That counts only the distance from the site, and the whole move is up to 1.44 Å. The distances that shorten by 0.4 Å or more, to under 3.6 Å, are 1 S–S from 4.14 to 2.12 Å, 1 Cd–S from 4.21 to 3.25 Å, 1 Cd–S from 4.21 to 3.57 Å and 2 S–S from 4.14 to 3.58 Å. One further Cd atom moves by 0.7 Å.", "The crystal's gap in r²SCAN+rVV10 is 1.56 eV, and the vacancy leaves no level deep in it, and no free electrons or holes.", "A learned potential (PET-OMat) gave DFT its first guesses, and found no other low minimum by pushing the atoms around this vacancy. Four further starting structures for DFT had a new bond between two of the vacancy's anions. One of those gave the lowest form. Also relaxed: Cd1 from a starting structure with bonded anions, 0.06 eV higher (its largest move is S's 1.04 Å and its shortest new contact is S–S at 2.12 Å); Cd1 from a starting structure with bonded anions, 0.08 eV higher (its largest move is S's 1.01 Å and its shortest new contact is S–S at 2.12 Å); Cd2 from a starting structure with bonded anions, 0.10 eV higher (its largest move is S's 1.02 Å and its shortest new contact is S–S at 2.12 Å); Cd2 from its first guess, 0.21 eV higher; Cd1 from its first guess, 0.21 eV higher."]}, "run_times": {"this_property": ["The learned potential PET-OMat, relaxations of a supercell with a vacancy (71 atoms, 2 defect positions): 52 s on 16 vCPUs (AMD EPYC).", "r²SCAN+rVV10 relaxation in a fixed cell, 9 runs (2×2×2 k-mesh): from 29 s (71 atoms, 5 steps) to 70 s (71 atoms, 7 steps) on 16 vCPUs (AMD EPYC), summing to 8.2 min.", "r²SCAN+rVV10 single point, 19 runs (71 atoms): from 32 s (2×2×2 k-mesh) to 71 s (2×2×2 k-mesh, spin-polarised) on 16 vCPUs (AMD EPYC), summing to 16 min.", "r²SCAN+rVV10 single point, 2 runs (8 atoms): 11 s (72 k-points) and 13 s (162 k-points) on 4 vCPUs (AMD EPYC).", "Together these used 6.8 vCPU-hours.", "Its runs, timed or not, include those on the perfect crystal, but not any shared ones behind its element's energy."]}}